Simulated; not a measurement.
{"formula": "Pd", "space_group": "Fm-3m", "property": "the elastic constants, and the bulk, shear and Young's moduli", "method": {"name": "small strains, starting from the crystal as relaxed in AM05", "program": "VASP 6.6.1", "run_in": "AM05", "as_run": ["VASP strained the relaxed crystal, in AM05."], "in_general": "The cell is strained slightly along each independent direction, its atoms are relaxed, and the elastic constants are read from the stresses, in the ground state's own method and magnetic order. The moduli are Hill's means for a dense polycrystal at 0 K. They say how a perfect crystal gives at first, and nothing of when it yields or breaks. Our DFT code, VASP or ABINIT gives the forces and stresses, and our own scripts fit the constants to them. Outside our DFT code they also relax the atoms, and they correct VASP's stress for its cutoff."}, "notes": ["VASP strained the relaxed crystal, in AM05."], "values": {"bulk_modulus_in_GPa": 203, "shear_modulus_in_GPa": 53, "Young's_modulus_in_GPa": 147}, "structure": {"cell": {"a": 3.871}, "sites": [["Pd", "4a", 0, 0, 0]], "relaxed_in": "AM05", "starting_structure": "a measured one from the Crystallography Open Database"}, "notes_on_the_results": {"notes": ["Elastic constants in GPa (atoms relaxed under strains of about 2%): C₁₁ = 246, C₁₂ = 182, C₄₄ = 75.7.", "A polycrystal, by Hill's mean: bulk modulus 203 GPa, shear modulus 53.4 GPa, Young's modulus 147 GPa, Poisson's ratio 0.38."]}, "run_times": {"this_calculation": ["The learned potential PET-OMat, finite-difference Hessian to precondition DFT's relaxation, 2 runs (1 atom): 1 s each on 4 vCPUs (AMD EPYC).", "VASP, AM05 relaxation in a fixed cell for the elastic constants, 2 runs (1 atom, 30×30×30 k-mesh, 1 step): 53 to 78 s each on 16 vCPUs.", "Together these used 35 vCPU-minutes."]}}